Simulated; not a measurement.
{"formula": "NaGaTe2", "space_group": "I4/mcm", "property": "phonon spectrum", "method": {"name": "harmonic phonons by finite displacements in r²SCAN+rVV10", "program": "The DFT code for the forces and phonopy 4.13 for the dynamical matrices, with our own scripts for the force constants, their interpolation and the sums", "known_error": "In our tests of r²SCAN on insulators without moments, the highest optical frequency at Γ, without any longitudinal shift, was typically 1.3% from the measured one (91 crystals) and the entropy at 298 K 1.2% (62), with nine in ten within about 6 and 4%, but one soft polar mode was 30% too low. Those tests had phonopy's usual interpolation, and not this one, which hasn't been tested against measurement. It's least sure for the softest sound waves, which it can make too stiff or too soft, and so for the displacements, above all in layers, chains or molecules."}, "notes": ["The force constants are from frozen waves at 4 distinct wavevectors, on a superlattice that is at least 13 Å across.", "The LO–TO splitting is from Born charges and ε∞ found by perturbation theory with r²SCAN.", "The sums over the modes are given whether or not the crystal survives to each temperature, and leave out anharmonicity and thermal expansion.", "An instability between the calculated wavevectors could be missed, as could a weak one to a uniform strain.", "The Debye temperature is that of a Debye spectrum with the same mean frequency, and can lie far from the usual one, which rests on the sound waves.", "Wavevectors q are in the reciprocal axes of the conventional cell.", "The values leave out spin–orbit coupling."], "caution": "The crystal's structure or ground state is in some doubt; see the notes after the results.", "structure": {"cell": {"a": 8.159, "c": 6.807}, "sites": [["Na", "4a", 0, 0, 0.25], ["Ga", "4b", 0, 0.5, 0.25], ["Te", "8h", 0.1755, 0.6755, 0]], "relaxed_in": "r²SCAN+rVV10", "starting_structure": "a calculated one from the Materials Project"}, "values": {"has_imaginary_modes": false, "highest_frequency_cm-1": 240, "optical_frequencies_at_gamma_cm-1": [65, 68, 68, 69, 70, 74, 74, 78, 78, 109, 109, 109, 114, 139, 153, 171, 171, 182, 200, 200, 233], "frequencies_at_zone_boundary_cm-1": {"q = (1/2, 1/2, 0)": [30, 36, 47, 53, 59, 68, 70, 74, 74, 79, 81, 87, 106, 107, 119, 122, 142, 157, 169, 172, 183, 203, 214, 236], "q = (0, 0, 1)": [41, 50, 58, 58, 61, 61, 63, 78, 78, 81, 81, 88, 103, 103, 104, 122, 143, 162, 169, 169, 183, 219, 219, 240], "q = (1/2, 0, 1/2)": [42, 42, 55, 55, 66, 66, 71, 71, 82, 82, 95, 95, 99, 99, 120, 120, 133, 133, 172, 172, 208, 208, 217, 217]}, "dispersion_cm-1": {"(ζ, 0, 0)": {"ζ = 0": [0, 0, 0, 65, 68, 68, 69, 71, 73, 76, 78, 78, 109, 109, 114, 133, 139, 153, 171, 171, 182, 200, 218, 233], "ζ = 1/4*": [17, 19, 27, 64, 65, 66, 68, 70, 78, 78, 78, 78, 101, 113, 115, 130, 140, 154, 171, 171, 182, 202, 217, 234], "ζ = 1/2*": [31, 34, 47, 58, 64, 64, 69, 72, 78, 78, 79, 83, 95, 113, 119, 121, 141, 157, 170, 170, 183, 208, 216, 236], "ζ = 3/4*": [41, 43, 56, 57, 61, 62, 67, 77, 79, 79, 80, 83, 98, 109, 109, 121, 143, 161, 169, 169, 183, 215, 218, 239], "ζ = 1": [41, 50, 58, 58, 61, 61, 63, 78, 78, 81, 81, 88, 103, 103, 104, 122, 143, 162, 169, 169, 183, 219, 219, 240]}, "(ζ, ζ, 0)": {"ζ = 0": [0, 0, 0, 65, 68, 68, 69, 71, 73, 76, 78, 78, 109, 109, 114, 133, 139, 153, 171, 171, 182, 200, 218, 233], "ζ = 1/8*": [9, 12, 22, 65, 65, 67, 68, 70, 77, 77, 78, 79, 108, 109, 115, 132, 139, 154, 171, 171, 182, 201, 217, 233], "ζ = 1/4*": [17, 23, 41, 58, 63, 66, 70, 71, 77, 78, 79, 82, 108, 108, 117, 128, 140, 155, 170, 172, 183, 202, 216, 235], "ζ = 3/8*": [26, 31, 51, 54, 57, 68, 69, 73, 75, 79, 79, 86, 106, 107, 119, 124, 141, 157, 169, 171, 183, 203, 214, 236], "ζ = 1/2": [30, 36, 47, 53, 59, 68, 70, 74, 74, 79, 81, 87, 106, 107, 119, 122, 142, 157, 169, 172, 183, 203, 214, 236]}, "(0, 0, ζ)": {"ζ = 0": [0, 0, 0, 68, 68, 69, 71, 73, 73, 76, 78, 78, 109, 109, 109, 114, 139, 153, 171, 171, 200, 200, 217, 233], "ζ = 1/4*": [19, 19, 45, 64, 64, 69, 72, 72, 72, 84, 84, 90, 92, 107, 107, 126, 137, 144, 172, 172, 203, 203, 219, 227], "ζ = 1/2*": [32, 32, 57, 57, 61, 67, 77, 77, 78, 79, 92, 92, 100, 100, 118, 121, 133, 135, 172, 172, 209, 209, 212, 225], "ζ = 3/4*": [47, 47, 49, 53, 56, 56, 81, 81, 83, 86, 89, 89, 98, 99, 99, 123, 141, 152, 170, 170, 193, 215, 215, 235], "ζ = 1": [41, 50, 58, 58, 61, 61, 63, 78, 78, 81, 81, 88, 103, 103, 104, 122, 143, 162, 169, 169, 183, 219, 219, 240]}}, "density_of_states": {"bin_width_cm-1": 20, "percent_of_modes": [0, 4, 13, 20, 16, 9, 8, 4, 8, 2, 10, 4, 0]}, "mean_frequency_cm-1": 113, "mean_frequency_by_element_cm-1": {"Na": 98, "Ga": 160, "Te": 96}, "debye_temperature_of_the_mean_frequency_K": 216, "widest_gap_cm-1": 10, "branch_groups": [{"branches": 18, "range_cm-1": [0, 162], "kinetic_energy_percent": {"Te": 57, "Na": 33}}, {"branches": 2, "range_cm-1": [169, 172], "kinetic_energy_percent": {"Ga": 69, "Te": 31}}, {"branches": 4, "range_cm-1": [182, 240], "kinetic_energy_percent": {"Ga": 72, "Te": 27}}], "zero_point_energy_meV_per_atom": 20.9, "vibrational_free_energy_meV_per_atom": {"50 K": 20, "100 K": 12, "200 K": -16, "298 K": -56, "600 K": -224, "1000 K": -506}, "vibrational_entropy_J_per_K_mol_atoms": {"50 K": 8.0, "100 K": 19.3, "200 K": 34.4, "298 K": 44.0, "600 K": 61.1, "1000 K": 73.8}, "isochoric_heat_capacity_J_per_K_mol_atoms": {"50 K": 12.5, "100 K": 19.7, "200 K": 23.3, "298 K": 24.2, "600 K": 24.8, "1000 K": 24.9}, "isochoric_specific_heat_at_298_K_J_per_g_K": 0.278, "mean_on_site_force_constant_N_per_m": {"Na": 14, "Ga": 122, "Te": 89}, "rms_displacement_along_one_axis_at_298_K_Å": {"Na": 0.214, "Ga": 0.119, "Te": 0.121}, "rms_displacement_along_one_axis_at_0_K_Å": {"Na": 0.091, "Ga": 0.046, "Te": 0.043}, "rms_displacement_by_axis_at_298_K_Å": {"Na": {"c": 0.184, "perpendicular to c": 0.227}, "Ga": {"c": 0.101, "perpendicular to c": 0.126}, "Te": {"c": 0.117, "perpendicular to c": 0.123}}}, "ground_state": {"method": "r²SCAN+rVV10", "program": "dft", "energy_above_hull_meV_per_atom": 0, "magnetic_order": "none"}, "notes_on_the_results": {"notes": ["For the interpolation, each force constant, apart from the dipoles' part, which is summed by Ewald's method, is shared among its pair's periodic images, with weights that fall as the seventh power of their distance, and the shares are then adjusted to meet Born and Huang's conditions of rotational invariance and zero stress. That leaves the modes at the superlattice's own wavevectors as they were calculated.", "The optical frequencies at Γ are without the shift of the longitudinal modes, which takes none above the highest.", "The zone's boundary is listed only where a wave doubles the cell. The softest mode there has 78% of its kinetic energy on Te and 22% on Ga, and moves the atoms mostly perpendicular to c.", "The dispersion's lines are in the reciprocal axes of the conventional cell, and run from Γ up to the wave that doubles the primitive cell. A point with * is interpolated, which is least sure for the lowest branches, and can make a real mode imaginary, or an imaginary one real. At ζ = 0 the longitudinal modes have their shift for that direction.", "The remaining notes are on the crystal's structure and ground state.", "An estimate puts this formula's other structure higher. It rests on a stored DFT result in the DFT code's r²SCAN, shifted by a fit to the scale of the DFT code's r²SCAN+rVV10. Only the shift depends on a structure that a learned potential relaxed.", "In r²SCAN+rVV10, a gap as narrow as this crystal's is often half the real one, or less."]}, "run_times": {"this_property": ["r²SCAN+rVV10 single point (8 atoms, 6×6×6 k-mesh): 14 s on 4 vCPUs (AMD EPYC).", "r²SCAN+rVV10 single point, 19 runs: from 10 s (8 atoms, 6×6×6 k-mesh) to 35 s (16 atoms, 108 k-points) on 16 vCPUs (AMD EPYC), summing to 8.0 min.", "r²SCAN DFPT permittivity and Born charges with their ground state (8 atoms, 192 k-points, further k-points of its own for the field's response): 30 s on 16 vCPUs (AMD EPYC).", "phonopy, phonon spectrum and thermal properties from given force constants (8 atoms): 3 s on 4 vCPUs (AMD EPYC).", "phonopy, phonon spectrum and thermal properties from given force constants (8 atoms): 10 s on 1 vCPU (Intel Xeon).", "phonopy, phonon density of states from given force constants (8 atoms): 4 s on 1 vCPU (Intel Xeon).", "phonopy, phonon dispersion from given force constants (8 atoms): 1 s on 1 vCPU (Intel Xeon).", "Together these used 2.3 vCPU-hours."]}}